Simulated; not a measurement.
{"formula": "AgSn(SO4)2", "space_group": "R-3", "property": "a calculation that gave no result", "of": {"calculation": "magnetocrystalline anisotropy", "settings": {"functional": "r2SCAN", "self-consistent": false}}, "method": {"name": "magnetocrystalline anisotropy, for the crystal as relaxed in r²SCAN", "program": "dft"}, "notes": ["The remaining notes are on the crystal's structure and ground state.", "r²SCAN can choose the wrong magnetic order, or give one to a crystal that really has none."], "caution": "The crystal's structure or ground state is in some doubt; see the notes after the results.", "structure": {"cell": {"a": 4.923, "c": 21.672}, "sites": [["Ag", "3a", 0, 0, 0], ["Sn", "3b", 0, 0, 0.5], ["S", "6c", 0, 0, 0.2529], ["O", "6c", 0, 0, 0.3197], ["O", "18f", 0.0093, 0.2897, 0.7714]], "relaxed_in": "r²SCAN", "starting_structure": "a calculated one from the Alexandria database"}, "ground_state": {"method": "r²SCAN", "program": "dft", "energy_above_hull_meV_per_atom": 108, "magnetic_order": "antiferromagnetic"}, "notes_on_the_results": {"notes": ["The anisotropy is not settled, since the spins' response to spin–orbit coupling could not be solved in second variation. Self-consistent runs, which don't need that response, weren't made.", "The remaining notes are on the crystal's structure and ground state.", "In r²SCAN, a gap as narrow as this crystal's is often half the real one, or less."]}, "run_times": {"this_calculation": ["r²SCAN single point with force-theorem magnetic anisotropy, stopped by an error (24 atoms, 64 k-points, spin-polarised): 30 s on 16 vCPUs (AMD EPYC).", "r²SCAN single point (24 atoms, 64 k-points, spin-polarised): 8 s on 16 vCPUs (AMD EPYC).", "pymatgen, Ewald sums of magnetic dipoles: 1 s on 4 vCPUs (AMD EPYC).", "Together these used 10 vCPU-minutes."]}}